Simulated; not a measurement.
{"formula": "Ra3SrS4", "space_group": "Cmmm", "property": "refractive index and optical absorption", "method": {"name": "r²SCAN+rVV10 by independent particles, moved to HSE06's gap, without excitons, local fields, phonons or spin–orbit coupling", "program": "dft", "known_error": "In our tests on 54 crystals with direct gaps over 1.2 eV, it missed the refractive index measured below the gap by 3% on average, while Abbe numbers were about a quarter too high, and absorption near the edge was often only half the measured."}, "notes": ["The onsets share the error of HSE06's gap. In our tests on 150 semiconductors to which it gave 1 to 4 eV, HSE06 missed the measured gap by 0.3 eV on average, and was up to about 1 eV too narrow in ionic ones.", "Coordinates of k are in the reciprocal axes of the conventional cell.", "The remaining notes are on the crystal's structure and ground state.", "Nearly all the compounds of Ra from which the hull is built are copies of like elements' compounds, so a missing competing phase is likelier than usual.", "The gap in r²SCAN+rVV10 is typically 20 to 30% too narrow, by our tests.", "With spin–orbit coupling a gap in r²SCAN+rVV10 is usually too narrow, so it needn't be nearer the real one than the gap without."], "caution": "Some of these results are doubtful; see the notes after them.", "structure": {"cell": {"a": 9.138, "b": 12.9, "c": 4.559}, "sites": [["Ra", "2a", 0, 0, 0], ["Ra", "4f", 0.25, 0.25, 0.5], ["Sr", "2b", 0.5, 0, 0], ["S", "4h", 0.2636, 0, 0.5], ["S", "4i", 0, 0.2578, 0]], "relaxed_in": "r²SCAN+rVV10", "starting_structure": "a guess, made by putting other elements into another crystal's structure, with its cell estimated from like compounds, by learned potentials and a fit to DFT's volumes"}, "values": {"refractive_index_at_long_wavelengths": 2.08, "electronic_permittivity": 4.34, "refractive_index_at_589_nm": 2.17, "birefringence_at_long_wavelengths": 0.003, "birefringence_at_589_nm": 0.004, "abbe_number": 16, "onset_of_direct_absorption_at_1_per_μm_eV": 3.26, "onset_above_band_gap_eV": 0.07, "onset_of_direct_absorption_at_10_per_μm_eV": 3.89, "direct_absorption_at_589_nm_per_μm": 0, "efficiency_of_an_ideal_solar_cell_0.5_μm_thick_by_direct_absorption_percent": 2.5}, "ground_state": {"method": "r²SCAN+rVV10", "program": "dft", "energy_above_hull_meV_per_atom": 33, "magnetic_order": "none"}, "notes_on_the_results": {"notes": ["Every transition is moved up by 0.63 eV, which makes the least direct gap 3.19 eV, as in HSE06. That is also its band gap.", "The transition across r²SCAN+rVV10's least direct gap, at the zone-boundary point k = (0, 1, 0.5), is allowed: its Kane energy 2|p|²/m is 1.02 eV, as a mean over polarisations (1.2 along a, 1.8 along b and 0.00 along c). That is summed over the 3 transitions within about 0.03 eV of the lowest. Another strong transition lies only 0.06 eV higher, and isn't counted.", "The polarisations' onsets lie close together: their spread, from where one reaches 1 per μm to where all do, is 0.06 eV.", "Up to 10 eV, the mean ε₂, smoothed by 0.1 eV, has peaks of 6.2 at 7.0 eV and 7.0 at 8.2 eV.", "Sunlight (AM1.5G) offers 1.1 mA/cm² above the band gap of 3.19 eV, of which a film 500 nm thick on a mirror, with no reflection at its front, absorbs 0.9. With only the radiative loss of a perfect absorber with that gap, a film's efficiency would be 2.5%.", "Spin–orbit coupling, which is left out, narrows the least direct gap by 0.24 eV, and may move the onsets by as much."]}, "run_times": {"this_property": ["HSE06 single point with band energies (8 atoms, 45 k-points, bands at 3 k-points): 9 s on 16 vCPUs (AMD EPYC).", "r²SCAN+rVV10 single point with independent-particle optics, 2 runs (8 atoms, 54 k-points): 33 s (1 k-point for the optics, 40 empty bands) and 4.2 min (67 empty bands, k·p interpolation between the k-points) on 4 vCPUs (Intel Xeon).", "Together these used 21 vCPU-minutes."]}}